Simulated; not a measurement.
{"formula": "CaPtCu", "space_group": "Imma", "property": "orbital make-up of the electronic states", "method": {"name": "r²SCAN, with Löwdin's projections of the states", "program": "our DFT code", "known_error": "In our tests on 61 crystals, our DFT code and VASP agreed within 0.05 eV on a centre and 1 point on a share nine times in ten, but another choice of orbitals often changes a share by 10 to 60% of itself, and typically moves a centre by 0.1 eV, or by 0.3 for an early metal's d and 0.7 for a metal's p."}, "notes": ["Our DFT code projects the states on free atoms' orbitals, made orthogonal by Löwdin's method, and our own script averages over energy, so counts and shares are approximate.", "A shell's centre is the mean energy of the middle 80% of its filled states, over all its element's atoms, and its marks are the means around their 10% and 90% points. Its count includes its share of the bonds, so a formally empty shell has one too.", "Energies are from the Fermi level, and states are counted down to −12 eV. A shell may have gaps between its marks, so its centre is a mean and needn't be a level. Weight in a distant band can pull a mark far out, and the centre too.", "Densities of states are of both spins, and are converged to about 5%, except beside narrow peaks and in dips. Those at the Fermi level are averaged over about 0.1 eV, so beside a steep edge they take in its tail.", "The empty d shell of Ca is projected on for the shares, and not for the counts.", "The d shell of Ca is wide enough to take in part of the neighbours' states, so its weight at the Fermi level can be too high.", "These states are calculated without spin–orbit coupling, which would split Pt 5d."], "caution": "Some of these results are doubtful; see the notes after them.", "structure": {"cell": {"a": 5.079, "b": 5.573, "c": 7.404}, "sites": [["Ca", "4e", 0, 0.25, 0.6244], ["Pt", "4a", 0, 0, 0], ["Cu", "4c", 0.25, 0.25, 0.25]], "relaxed_in": "r²SCAN", "starting_structure": "a calculated one from the Alexandria database"}, "values": {"filled_shells": {"Pt 5d": {"electrons_per_atom": 9.3, "centre_eV": -3.36, "lower_mark_eV": -4.9, "upper_mark_eV": -1.6}, "Cu 3d": {"electrons_per_atom": 9.8, "centre_eV": -3.0, "lower_mark_eV": -4.3, "upper_mark_eV": -1.9}}, "states_at_the_fermi_level_per_eV_per_atom": 0.26, "mean_states_per_eV_per_atom_in_ranges_from_the_fermi_level": {"−1.5 to 0 eV": 0.41, "−0.3 to 0 eV": 0.29, "0 to 0.3 eV": 0.27, "0 to 1.5 eV": 0.44}, "shares_at_the_fermi_level_percent": {"Ca 3d": 22, "Pt 5d": 15, "Cu 3d": 8, "the rest": 54}, "states_at_the_fermi_level_per_eV_per_atom_of_its_element": {"Ca 3d": 0.18, "Pt 5d": 0.12, "Cu 3d": 0.066}}, "ground_state": {"method": "r²SCAN", "program": "our DFT code", "energy_above_hull_meV_per_atom": 0, "magnetic_order": "none"}, "notes_on_the_results": {"notes": ["Within 1.5 eV of the Fermi level the density of states, per eV and atom and averaged over about 0.1 eV, is highest (0.70) at the lower end of that range. Within 1.5 eV of the Fermi level it is lowest (0.26) at +0.05 eV.", "The rest of the states lies in shells that aren't named, such as most elements' outer s, or in no orbital, as between the atoms. At the Fermi level it is so large that the named shells are a poor description. Most metals' empty p shells aren't projected on, so their neighbours' counts and shares take in part of that weight."]}, "run_times": {"this_property": ["Our DFT code, r²SCAN single point with density of states, 2 runs (6 atoms, 9×9×9 k-mesh, 16×16×16 k-mesh for the density of states): 16 to 19 s each on 16 vCPUs (AMD EPYC).", "Of these, the runs added for the analysis of the shells (methods run: r²SCAN) used 4.3 vCPU-minutes.", "Of these, the runs added for the analysis of the Fermi level (methods run: r²SCAN) used 5.1 vCPU-minutes.", "A calculation may also rest on runs that weren't added for it."]}}